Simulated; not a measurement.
{"formula": "CsTeSe3", "space_group": "P2_1/c", "property": "refractive index and optical absorption", "method": {"name": "r²SCAN+rVV10 by independent particles, moved to HSE06's gap, without excitons, local fields, phonons or spin–orbit coupling", "program": "dft", "known_error": "In our tests on 54 crystals with direct gaps over 1.2 eV, it missed the refractive index measured below the gap by 3% on average, while Abbe numbers were about a quarter too high, and absorption near the edge was often only half the measured."}, "notes": ["If p, d or f levels of Te form a band edge, spin–orbit coupling mixes them, which can brighten a weak or forbidden transition, though not one that parity forbids, and can shrink the spread between polarisations.", "The onsets share the error of HSE06's gap. In our tests on 150 semiconductors to which it gave 1 to 4 eV, HSE06 missed the measured gap by 0.3 eV on average, and was up to about 1 eV too narrow in ionic ones.", "Coordinates of k are in the reciprocal axes of the conventional cell.", "The remaining notes are on the crystal's structure and ground state.", "Without spin–orbit coupling, a narrow gap in r²SCAN+rVV10 of a compound of Sb, Te, Hg or Tl can be too wide as well as too narrow."], "caution": "Some of these results are doubtful; see the notes after them.", "structure": {"cell": {"a": 7.44, "b": 6.756, "c": 13.426, "beta": 95.66}, "sites": [["Cs", "4e", 0.1384, 0.1104, 0.3568], ["Te", "4e", 0.3762, 0.5663, 0.6246], ["Se", "4e", 0.1151, 0.5975, 0.4678], ["Se", "4e", 0.3469, 0.0059, 0.7095], ["Se", "4e", 0.4528, 0.1982, 0.5798]], "relaxed_in": "r²SCAN+rVV10", "starting_structure": "a calculated one from the Materials Project"}, "values": {"refractive_index_at_long_wavelengths": 2.96, "electronic_permittivity": 8.75, "refractive_index_at_589_nm": 3.71, "refractive_index_at_589_nm_by_polarisation": {"at 35° from a": 3.0, "along b": 4.0, "at 41° from c": 4.08}, "birefringence_at_long_wavelengths": 0.634, "birefringence_at_589_nm": 1.074, "abbe_number": null, "onset_of_direct_absorption_at_1_per_μm_eV": 1.71, "onset_above_band_gap_eV": 0.4, "onset_of_direct_absorption_at_10_per_μm_eV": 1.87, "direct_absorption_at_589_nm_per_μm": 13, "efficiency_of_an_ideal_solar_cell_0.5_μm_thick_by_direct_absorption_percent": 21.2}, "ground_state": {"method": "r²SCAN+rVV10", "program": "dft", "energy_above_hull_meV_per_atom": 0, "magnetic_order": "none"}, "notes_on_the_results": {"notes": ["Every transition is moved up by 0.40 eV, which makes the least direct gap 1.62 eV, as in HSE06. The band gap in HSE06 is 1.30 eV, and without phonons nothing is absorbed between the two.", "The transition across r²SCAN+rVV10's least direct gap, at the zone-boundary point k = (0.5, 0, 0), is weak: its Kane energy 2|p|²/m is 0.40 eV, as a mean over polarisations. The first transition at that point whose mean Kane energy is 1 eV or more lies 0.58 eV higher.", "Some polarisation reaches 1 per μm at 1.63 eV, and at 1.93 eV all of them do, a spread of 0.30 eV. The first polarisation lies at 17° from c and the last at 20° from a, 82° apart.", "Up to 9 eV, the mean ε₂, smoothed by 0.1 eV, has peaks of 11 at 3.7 eV and 4.7 at 5.8 eV.", "Light of 589 nm lies above the direct gap, so the index there is the real part of a complex one, which we haven't tested and which can change fast with the wavelength. The mean index doesn't rise from 656 nm to 486, where it is 3.74 and 3.68, so it has no Abbe number.", "Sunlight (AM1.5G) offers 35.8 mA/cm² above the band gap of 1.30 eV, of which a film 500 nm thick on a mirror, with no reflection at its front, absorbs 23.1 by direct transitions. With only the radiative loss of a perfect absorber with that gap, a film's efficiency would be 21.2%. With so indirect a gap a real film also absorbs with a phonon's help, as silicon does, and could be far more efficient.", "Spin–orbit coupling, which is left out, narrows the least direct gap by 0.14 eV, and may move the onsets by as much."]}, "run_times": {"this_property": ["HSE06 single point with band energies (20 atoms, 24 k-points, bands at 5 k-points): 53 s on 32 vCPUs (AMD EPYC).", "r²SCAN+rVV10 single point with independent-particle optics (20 atoms, 24 k-points, 261 bands, k·p interpolation between the k-points): 2.6 min on 4 vCPUs (AMD EPYC).", "r²SCAN+rVV10 single point with independent-particle optics (20 atoms, 24 k-points, 1 k-point for the optics, 33 empty bands): 30 s on 16 vCPUs (AMD EPYC).", "Together these used 47 vCPU-minutes."]}}